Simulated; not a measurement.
{"formula": "PbBi2S4", "space_group": "Pnma", "property": "relaxed structure and ground state", "method": {"name": "PBE0", "program": "dft", "in_general": "The crystal is relaxed with density functional theory in a plane-wave PAW code, using PBE0, a hybrid functional with a quarter of exact exchange, with spin. DFT starts from a learned potential's guess (PET-MAD or PET-OMat) where that lies near the starting structure, and from the starting structure too where the guess goes far. A few collinear magnetic orders are tried wherever a moment survives, and the relaxation keeps the starting symmetry unless such an order lowers it. All this is at 0 K, for perfectly ordered crystals, without zero-point energy, spin–orbit coupling, a Hubbard U or long-range dispersion forces. Here r²SCAN relaxes each crystal first and searches its magnetic orders. PBE0 then relaxes it again on a coarser k-mesh, and its energy is corrected to the usual mesh by the change that r²SCAN shows between the two. In HSE06, where we tested it, that leaves an error of about 2 meV per atom in an insulator, and up to 20 in a metal. Where both functionals give a crystal no moments and a gap of over 0.15 eV, and r²SCAN shows that the coarser mesh displaces its structure, that is corrected in the same way.", "caveats": ["Here k is in the reciprocal axes of the conventional cell. PBE0 is meant for wide gaps. In our tests, those that it put under 5 eV were 0.5 eV too wide on average, though ZnO's and AgCl's were a little too narrow.", "Spin–orbit coupling, which is left out, may narrow this gap. In our tests on 266 insulators with bismuth, pooled over methods from PBE and r²SCAN to hybrids and G₀W₀, it took 0.45 eV off the gap in the median, and up to 1.7."]}, "structure": {"cell": {"a": 12.302, "b": 4.035, "c": 14.776}, "sites": [["Pb", "4c", 0.2227, 0.25, 0.1689], ["Bi", "4c", 0.0768, 0.25, 0.8992], ["Bi", "4c", 0.0652, 0.25, 0.3901], ["S", "4c", -0.0002, 0.25, 0.2123], ["S", "4c", 0.0774, 0.25, 0.585], ["S", "4c", 0.2815, 0.25, 0.8099], ["S", "4c", 0.3678, 0.25, 0.5261]], "relaxed_in": "PBE0", "starting_structure": "a measured one from the Crystallography Open Database", "before_relaxation": {"space_group": "Pnma", "cell": {"a": 11.802, "b": 4.076, "c": 14.569}, "sites": [["Pb", "4c", 0.2467, 0.25, 0.1526], ["Bi", "4c", 0.0681, 0.25, 0.8906], ["Bi", "4c", 0.1019, 0.25, 0.4053], ["S", "4c", 0.0174, 0.25, 0.2117], ["S", "4c", 0.0532, 0.25, 0.5931], ["S", "4c", 0.2587, 0.25, 0.7972], ["S", "4c", 0.3356, 0.25, 0.5161]]}}, "values": {"volume_Å3_per_atom": 26.19, "density_g_per_cm3": 6.82, "formation_energy_eV_per_atom": -0.423, "band_gap_eV": 2.12, "least_direct_gap_eV": 2.33, "magnetic_order": "none"}, "measured": ["Measured at an unlisted temperature: a = 11.802 Å, b = 4.076 Å and c = 14.569 Å (Olsen et al., Physics and Chemistry of Minerals, 2007; COD 9010916). The relaxed volume is 4.7% larger. In the measured cell, the relaxed fractional coordinates put the farthest atom 0.49 Å from its measured place."], "notes_on_the_results": {"notes": ["Relaxed PbBi₂S₄: space group Pnma, 28 atoms in the primitive cell, 26.19 Å³ per atom, 6.82 g/cm³", "Neighbours: Pb has 5 S (1 at 2.82, 2 at 2.90 and 2 at 3.12 Å) [2 more S at 3.41 Å]. Bi1 has 6 S (2 at 2.77, 1 at 2.80 and 3 at 2.84 Å) [BiS₆ octahedron, angles 85 to 95°]. Bi2 has 6 S at 2.70 to 3.01 Å [BiS₆ octahedron, uneven bonds, angles 79 to 111°]. S1 has 3 Bi (1 at 2.75 and 2 at 2.77 Å) and 1 Pb at 2.82 Å. S2 has 3 Bi (2 at 2.70 and 1 at 2.88 Å). S3 has 3 Bi (1 at 2.84 and 2 at 3.01 Å) and 2 Pb at 2.90 Å. S4 has 3 Bi (1 at 2.80 and 2 at 2.84 Å) and 2 Pb at 3.12 Å. The shortest Pb–Bi distance is 3.80 Å.", "DFT ends in this structure both from the starting structure and from a learned potential's guess. Those two relaxations were in r²SCAN, from whose result PBE0 went on.", "Formation energy: −0.423 eV per atom, from fcc Pb (space group Fm-3m), rhombohedral Bi (space group R-3m) and orthorhombic S₈ (space group Fddd).", "Magnetism: no moments.", "r²SCAN had relaxed the crystal to 26.08 Å³ per atom.", "Band gap (PBE0): 2.12 eV, indirect, from a point near k = (0, 0.44, 0) to a point near k = (0, 0, 0.33). The least direct gap is 2.33 eV, at a point near k = (0, 0, 0.33). Spin–orbit coupling, which is left out, may narrow this gap. In our tests on 266 insulators with bismuth, pooled over methods from PBE and r²SCAN to hybrids and G₀W₀, it took 0.45 eV off the gap in the median, and up to 1.7. On this structure r²SCAN's gap is 1.28 eV, and its least direct gap is 1.50 eV. Here k is in the reciprocal axes of the conventional cell. PBE0 is meant for wide gaps. In our tests, those that it put under 5 eV were 0.5 eV too wide on average, though ZnO's and AgCl's were a little too narrow."]}, "run_times": {"this_calculation": ["The learned potential PET-MAD, first guess at the structure, which DFT may not use (28 atoms): 10 s on 4 vCPUs (AMD EPYC).", "r²SCAN single point, 3 runs (28 atoms): from 14 s (10 k-points) to 98 s (12 k-points, spin-polarised) on 4 vCPUs, summing to 3.4 min.", "r²SCAN single point, 2 runs (28 atoms): 12 s (81 k-points) and 42 s (64 k-points) on 16 vCPUs.", "r²SCAN relaxation, 2 runs (28 atoms, 12 k-points): 20 s (9 steps) and 36 s (11 steps) on 16 vCPUs (AMD EPYC).", "PBE0 relaxation (28 atoms, 10 k-points, 9 steps): 2.5 min on 32 vCPUs (Intel Xeon).", "r²SCAN single point with band energies, 2 runs (28 atoms, 12 k-points): 19 s (bands at 19 k-points) and 21 s (bands at 45 k-points) on 16 vCPUs.", "r²SCAN single point with band energies (28 atoms, 12 k-points, bands at 7 k-points): 19 s on 4 vCPUs (AMD EPYC).", "PBE0 single point with band energies (28 atoms, 12 k-points, bands at 6 k-points): 45 s on 32 vCPUs (AMD EPYC).", "Together these used 2.6 vCPU-hours."]}}